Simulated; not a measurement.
{"formula": "C16H12N2O8", "space_group": "P-1", "property": "point defect", "of": {"defect": "H vacancy", "site": ["H", "2i", 0.2393, 0.6222, 0.9903]}, "method": {"name": "HSE06 supercell at one k-point, with the atoms held where r²SCAN+rVV10 left them after a search in PBEsol, and corrected for its size", "program": "VASP 6.6.1, with our DFT code for the band gap and the permittivities, and pydefect 0.10.1 for the correction"}, "notes": ["Only the nearest neighbours are listed, so longer bonds may be left out.", "The remaining notes are on the crystal's structure and ground state.", "In a crystal of molecules, the gap in r²SCAN+rVV10 was typically 35 to 45% narrower than by G₀W₀ in our tests."], "caution": "Some of these results are doubtful; see the notes after them.", "structure": {"cell": {"a": 8.009, "b": 9.905, "c": 10.643, "alpha": 109.5, "beta": 95.32, "gamma": 111.68}, "sites": [["C", "2i", 0.0116, 0.2828, 0.444], ["C", "2i", 0.0396, 0.1712, 0.6302], ["C", "2i", 0.0665, 0.7506, 0.7943], ["C", "2i", 0.0426, 0.8982, 0.2849], ["C", "2i", 0.0543, 0.7821, 0.4536], ["C", "2i", 0.1078, 0.7974, 0.6879], ["C", "2i", 0.0997, 0.3767, 0.2259], ["C", "2i", 0.139, 0.4185, 0.1068], ["C", "2i", 0.1739, 0.4163, 0.4631], ["C", "2i", 0.2208, 0.4602, 0.3558], ["C", "2i", 0.2228, 0.922, 0.2784], ["C", "2i", 0.2365, 0.8097, 0.4455], ["C", "2i", 0.3068, 0.1416, 0.0555], ["C", "2i", 0.3188, 0.875, 0.3579], ["C", "2i", 0.3169, 0.9986, 0.1908], ["C", "2i", 0.343, 0.5871, 0.0243], ["H", "2i", 0.0346, 0.0654, 0.7749], ["H", "2i", 0.1632, 0.8132, 0.8945], ["H", "2i", 0.2358, 0.8995, 0.7074], ["H", "2i", 0.198, 0.155, -0.0012], ["H", "2i", 0.2393, 0.6222, 0.9903], ["H", "2i", 0.3157, 0.7778, 0.5093], ["H", "2i", 0.3504, 0.5604, 0.3751], ["H", "2i", 0.3689, 0.0774, 0.9861], ["H", "2i", 0.343, 0.4882, 0.9393], ["H", "2i", 0.4144, 0.2565, 0.1268], ["H", "2i", 0.4579, 0.8895, 0.3511], ["H", "2i", 0.4789, 0.686, 0.0662], ["O", "2i", 0.0338, 0.3457, 0.993], ["O", "2i", 0.2169, 0.0548, 0.1336], ["O", "2i", 0.2496, 0.5005, 0.6999], ["O", "2i", 0.3112, 0.172, 0.7237], ["O", "2i", 0.2967, 0.2162, 0.5384], ["O", "2i", 0.3016, 0.5416, 0.1375], ["O", "2i", 0.4467, 0.6262, 0.6071], ["O", "2i", 0.4685, 0.0099, 0.1737], ["N", "2i", 0.2288, 0.1885, 0.6306], ["N", "2i", 0.2994, 0.5207, 0.5994]], "relaxed_in": "r²SCAN+rVV10", "starting_structure": "a measured one from the Crystallography Open Database"}, "values": {"host_band_gap_eV": 3.24, "stable_charges": [1, 0], "transition_levels": [{"charges": "+1/0", "above_valence_band_eV": 2.33, "below_conduction_band_eV": 0.91}]}, "ground_state": {"method": "r²SCAN+rVV10", "program": "our DFT code", "energy_above_hull_meV_per_atom": 406, "magnetic_order": "none"}, "notes_on_the_results": {"notes": ["Charges from +3 to −1 were calculated, in a supercell of 152 atoms whose images lie 10.2 Å apart. There, at one mean-value k-point, away from Γ, VASP relaxed eleven defect structures with PBEsol, and then, with r²SCAN+rVV10, the best at each charge that the defect held. A relaxation stops, often at its first step in the second functional, once it is predicted to gain under 4 meV more in the first or 8 meV in the second, and that gain is counted. One that runs out of steps may have up to 50 meV left. The size correction (after Kumagai and Oba) uses a static permittivity of 2.9 to 4.4 by axis. Of two sites it is on the one that is lowest at a charge of +1, by 1.06 eV in PBEsol. Its other charges were started only there, and on another site its levels may differ. Of the twelve sites that H has, only three were calculated.", "VASP then ran HSE06 on two of the defect's structures and on the perfect cell, with the atoms held. Those are the states that were stable in r²SCAN or might become so, and the hybrid hasn't tested any other charge. The valence-band top is the perfect cell's highest level, moved by r²SCAN's step from its k-point to the true top, and the gap of 3.2 eV is HSE06's by our DFT code.", "As the Fermi level rises through the gap, the defect's charge goes from +1 to 0. (+1/0) lies 2.33 eV above the valence-band top and 0.91 eV below the conduction-band bottom. No negative state was found to be stable in the gap.", "Counting from the valence-band top, the study from r²SCAN+rVV10's energies, in the same gap, has (+1/0) at 2.10 eV.", "At a charge of +1, one H atom nearby moves 1.6 Å, to lie between two empty sites, and then has 1 C at 1.09 Å, while one other H atom moves 1.4 Å towards the site, and one C and one O have formed a bond of 1.50 Å. At a charge of 0, with one unpaired electron and 68% of the atoms' spin on one C, its nearest C (at first 1.09 Å away) moves about 0.1 Å inwards.", "It didn't settle on every site, so a lower one may have been missed.", "HSE06 often makes so wide a gap too narrow, by a few tenths of an eV or, in the widest, by over 2 eV, so levels may lie further from one edge or both than is given, and one just inside the true gap may be missed.", "The remaining notes are on the crystal's structure and ground state.", "Its volume ends 5% smaller than in the measured structure from which it began. The calculation leaves out thermal and zero-point expansion."], "on_the_method": {"known_error": "This sort of defect wasn't checked systematically, but donors' levels deeper than 0.1 eV were 0.3 eV from measured ones on average, and anion vacancies' 0.5 eV."}}, "run_times": {"this_property": ["Our DFT code, r²SCAN single point, 2 runs (76 atoms): 18 s (18 k-points) and 54 s (60 k-points) on 16 vCPUs (Intel Xeon).", "Our DFT code, r²SCAN single point with band energies, 3 runs (76 atoms): from 26 s (36 k-points, bands at 4 k-points) to 76 s (18 k-points, bands at 70 k-points) on 16 vCPUs (Intel Xeon), summing to 2.5 min.", "Our DFT code, HSE06 single point with band energies (76 atoms, 12 k-points, bands at 4 k-points): 7.5 min on 32 vCPUs (Intel Xeon).", "Our DFT code, r²SCAN DFPT Γ-point phonons, permittivity and Born charges with their ground state (76 atoms, 36 k-points, further k-points of its own for the field's response): 13 min on 16 vCPUs (Intel Xeon).", "pydefect, finite-size charge corrections, 10 runs: 2 to 3 s each on 4 vCPUs, summing to 21 s.", "Its runs, timed or not, include those on the perfect crystal, and the semilocal search for the defect's structures."]}}